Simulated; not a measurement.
{"material": "A free film of monoclinic (P2₁/c) ZrO2 with (-111) faces, 6 layers of cations thick, at its crystal's own lattice, with 2 × (H2O taken up) on each face of the cell, doped with 1 × (2 La for Zr and 1 O vacancy) in the cell", "series": ["A free film of monoclinic (P2₁/c) ZrO2 with (-111) faces, 6 layers of cations thick, at its crystal's own lattice, with both faces ended alike, doped with 1 × (2 La for Zr and 1 O vacancy) in the cell. What changes is the ending.", "A free film of a compound in the phase monoclinic (P2₁/c) with (-111) faces, 6 layers of cations thick, at its crystal's own lattice, with 2 × (H2O taken up) on each face of the cell, doped with 1 × (2 La for the host's cation and 1 O vacancy) in the cell. What changes is the compound.", "A free film of monoclinic (P2₁/c) ZrO2 with (-111) faces, 6 layers of cations thick, at its crystal's own lattice, with 2 × (H2O taken up) on each face of the cell, doped with 1 × (a dopant's neutral group) in the cell. What changes is the dopant.", "A free film of ZrO2, 6 layers of cations thick, with 4 in each, at its crystal's own lattice, with 2 × (H2O taken up) on each face of the cell, doped with 1 × (2 La for Zr and 1 O vacancy) in the cell. What changes is the phase and its face."], "method": "Plane-wave PAW DFT in VASP 6.6.1, with static nuclei and a 600 eV cutoff, on a neutral periodic film of Zr22La2O51H8 with 14 Å of vacuum and a dipole correction. It was cut from the crystal's r²SCAN+rVV10 structure (indexed on a cell of 5.130, 5.234 and 5.291 Å at 90.0°, 99.1° and 90.0°), with a face of 6.760 × 7.328 Å at 63.6°. Energies are on a 1×2 k-mesh that is shifted off Γ. Levels are on a 2×2 one with Γ, which can miss a band's edge, and so are HSE06's energies, as differences from r²SCAN+rVV10's. One-shot HSE06 is HSE06's energy and levels on r²SCAN+rVV10's orbitals, without self-consistency. There is no vibrational energy, substrate or electrode. The cell has 24 cation sites, 4 in each layer, so the dopants aren't dilute. At each depth the learned potential PET-MAD, with an electrostatic term of ours, searched their sites and surroundings, from the undoped film's r²SCAN+rVV10 structure. The dopants stay in the named layers of cations, or for an anion beside them, and anything that only balances their charge may lie about a layer further. The middle is only 2 layers under a face's, so it isn't the bulk. It is both central layers, which dopants may share, so the sign of the vacuum's step there can depend on which the search took. The faces' water and hydroxyls start as in the undoped film. Their protons may move, and their O may be replaced or taken, but they weren't otherwise searched again. A vacancy is the undoped film's site that ends empty, so one at an adsorbed water's or hydroxyl's place means that this has filled the vacancy in the lattice. r²SCAN+rVV10 relaxed the lowest few, with every atom free and steps from PET-MAD, and the other functionals' values are single points on the lowest that keeps the phase, or failing that the lowest. For the solution energy the undoped film takes up 2 cations of hexagonal La2O3 and gives off 2 cations of monoclinic ZrO2. By our own mark, a doped film keeps its phase if the bonds of the half of its cations that lie furthest from the dopants are, as vectors, within 0.16 Å of the undoped film's on average.", "known_errors": ["r²SCAN+rVV10's segregation energies, against 4 estimated from annealed surfaces (Y in ZrO2 and Al2O3, Ca in MgO and Mg in Al2O3): 143% off on average (our mark is 50%), and 3 are too large in size; 4 of 4 have the right sign. This missed our marks. Their trends across dopants, and the solution energies, are unchecked.", "The crystals' ionisation energies in HSE06, one-shot or self-consistent, against 9 from photoemission on oxides and GaN: 7% off on average (our mark is 10%), and 3 are too large in size; the changes between them are 71% off (mark 50%), and 24 of 27 go the right way. This missed our marks.", "A search with twice the effort, from another seed, found a lower form, by over 0.05 eV a cell, in 3 of 35 of the dopants' depths that keep their phase. The largest gain was 1.05 eV a cell, or 70% of their mean solution energy.", "With hydrogen on the faces, the levels depend on which of several nearly tied arrangements is lowest. In 33 of our first 94 watered films with several forms, those within 0.1 eV of each other differed by over 0.5 eV in the vacuum's step, and by up to 1.9 eV, or 30% of an ionisation energy.", "In PBEsol, Quantum ESPRESSO's energies for each area differ from VASP's by 1.1% on average, in 82 of our bare films.", "On average over the 319 of our bare ZrO2 films that had both, one-shot HSE06 differs from self-consistent HSE06 by 0.2% in the energy for each area, +0.05 eV (+0.6%) in the ionisation energy and +0.12 eV (+2.4%) in the gap.", "A dopant's own empty level may be further off. One-shot gaps are wider than self-consistent ones by 10% in TiO2, 32% in CeO2, and within 5% of them in our other compounds that had both.", "A doped film often has several nearly tied forms, and which is lowest can change the vacuum's step by 1 eV, or as much as its whole size."], "doubts": ["Some of these results are doubtful; see the notes after them."], "thickness_at_the_crystal's_density_nm": 1.9, "segregation_energy_eV_per_La": {"about": "The film's energy with the dopants there, over that with them in its middle.", "in the top layer": {"r²SCAN+rVV10": -1.087, "r²SCAN": -1.113, "PBEsol": -1.042, "LDA": -1.028, "one-shot HSE06": -1.158, "methods_agree_on_the_sign": "yes"}, "in the second layer": {"r²SCAN+rVV10": -0.17, "r²SCAN": -0.195, "PBEsol": -0.237, "LDA": -0.253, "one-shot HSE06": -0.264, "methods_agree_on_the_sign": "yes"}}, "about_the_edges": "Against the vacuum beside each face. The film's own edges are its last filled and first empty levels, wherever in the film they lie.", "the_undoped_film's_own_edges_eV": {"r²SCAN+rVV10": {"top": {"ionisation_energy": 6.61, "electron_affinity": 2.41}, "bottom": {"ionisation_energy": 6.61, "electron_affinity": 2.41}, "gap": 4.2}, "one-shot HSE06": {"top": {"ionisation_energy": 7.34, "electron_affinity": 1.97}, "bottom": {"ionisation_energy": 7.34, "electron_affinity": 1.97}, "gap": 5.37}}, "about_the_sites": "Coordinations are Hoppe's effective ones, with their weighted bond lengths, and charges are Bader's. A vacancy's place is the undoped film's O site that is left over when the others are paired with the doped film's anions. Those often move so that two or more sites share the vacancy, and another of them, a few Å away, could then as well have been given.", "with_the_dopants": {"in the top layer": {"search": "PET-MAD relaxed 1385 starts, of which 0 left the phase, and r²SCAN+rVV10 relaxed 5. Of PET-MAD's starts, 3 came from the forms that like dopants or hosts take. The others ended +0.11, +0.16, +0.23 and +0.27 eV from this one.", "r²SCAN+rVV10_change_in_the_bonds_far_from_them_A": 0.01, "that_change_in_each_layer_from_the_top_A": [0.52, 0.1, 0.03, 0.01, 0.0, 0.0], "solution_energy_eV_per_La": {"r²SCAN+rVV10": -0.207, "r²SCAN": -0.203, "PBEsol": -0.255, "LDA": -0.312, "one-shot HSE06": -0.267, "methods_agree_on_the_sign": "yes"}, "change_from_the_undoped_film_in_the_top's_vacuum_over_the_bottom's_eV": {"r²SCAN+rVV10": -0.33, "r²SCAN": -0.34, "PBEsol": -0.31, "LDA": -0.29}, "the_film's_own_edges_eV": {"r²SCAN+rVV10": {"top": {"ionisation_energy": 6.29, "electron_affinity": 2.08}, "bottom": {"ionisation_energy": 6.62, "electron_affinity": 2.42}, "gap": 4.21}, "one-shot HSE06": {"top": {"ionisation_energy": 7.03, "electron_affinity": 1.64}, "bottom": {"ionisation_energy": 7.36, "electron_affinity": 1.98}, "gap": 5.39}}, "r²SCAN+rVV10_sites": [{"what": "La", "depth_under_the_top_layer_A": -0.66, "coordination": 5.9, "bond_A": 2.421, "bader_charge_e": 2.16}, {"what": "La", "depth_under_the_top_layer_A": -0.37, "distances_to_those_before_A": [3.65], "coordination": 5.9, "bond_A": 2.379, "bader_charge_e": 2.16}, {"what": "O vacancy", "depth_under_the_top_layer_A": -1.82, "distances_to_those_before_A": [3.54, 3.86]}]}, "in the second layer": {"search": "PET-MAD relaxed 1551 starts, of which 0 left the phase, and r²SCAN+rVV10 relaxed 5. Of PET-MAD's starts, 2 came from the forms that like dopants or hosts take. The others ended +0.02, +0.10, +0.16 and +0.30 eV from this one.", "r²SCAN+rVV10_change_in_the_bonds_far_from_them_A": 0.06, "that_change_in_each_layer_from_the_top_A": [0.52, 0.54, 0.18, 0.09, 0.05, 0.03], "solution_energy_eV_per_La": {"r²SCAN+rVV10": 0.71, "r²SCAN": 0.715, "PBEsol": 0.551, "LDA": 0.462, "one-shot HSE06": 0.627, "methods_agree_on_the_sign": "yes"}, "change_from_the_undoped_film_in_the_top's_vacuum_over_the_bottom's_eV": {"r²SCAN+rVV10": -0.41, "r²SCAN": -0.42, "PBEsol": -0.42, "LDA": -0.42}, "the_film's_own_edges_eV": {"r²SCAN+rVV10": {"top": {"ionisation_energy": 6.14, "electron_affinity": 2.0}, "bottom": {"ionisation_energy": 6.55, "electron_affinity": 2.41}, "gap": 4.14}, "one-shot HSE06": {"top": {"ionisation_energy": 6.89, "electron_affinity": 1.56}, "bottom": {"ionisation_energy": 7.31, "electron_affinity": 1.98}, "gap": 5.33}}, "r²SCAN+rVV10_sites": [{"what": "La", "depth_under_the_top_layer_A": 3.17, "coordination": 7.5, "bond_A": 2.425, "bader_charge_e": 2.14}, {"what": "La", "depth_under_the_top_layer_A": 2.83, "distances_to_those_before_A": [3.69], "coordination": 6.6, "bond_A": 2.387, "bader_charge_e": 2.13}, {"what": "O vacancy", "depth_under_the_top_layer_A": 1.35, "distances_to_those_before_A": [3.73, 3.48]}]}, "in the middle": {"search": "PET-MAD relaxed 874 starts, of which 10 left the phase, and r²SCAN+rVV10 relaxed 3. Of PET-MAD's starts, 6 came from the forms that like dopants or hosts take. The others ended +0.00 and +0.02 eV from this one.", "r²SCAN+rVV10_change_in_the_bonds_far_from_them_A": 0.06, "that_change_in_each_layer_from_the_top_A": [0.1, 0.18, 0.63, 0.25, 0.05, 0.03], "solution_energy_eV_per_La": {"r²SCAN+rVV10": 0.88, "r²SCAN": 0.91, "PBEsol": 0.788, "LDA": 0.716, "one-shot HSE06": 0.891, "methods_agree_on_the_sign": "yes"}, "change_from_the_undoped_film_in_the_top's_vacuum_over_the_bottom's_eV": {"r²SCAN+rVV10": 0.32, "r²SCAN": 0.32, "PBEsol": 0.29, "LDA": 0.29}, "the_film's_own_edges_eV": {"r²SCAN+rVV10": {"top": {"ionisation_energy": 6.72, "electron_affinity": 2.98}, "bottom": {"ionisation_energy": 6.4, "electron_affinity": 2.67}, "gap": 3.74}, "one-shot HSE06": {"top": {"ionisation_energy": 7.46, "electron_affinity": 2.53}, "bottom": {"ionisation_energy": 7.15, "electron_affinity": 2.22}, "gap": 4.93}}, "r²SCAN+rVV10_sites": [{"what": "La", "depth_under_the_top_layer_A": 6.49, "coordination": 7.1, "bond_A": 2.452, "bader_charge_e": 2.14}, {"what": "La", "depth_under_the_top_layer_A": 6.27, "distances_to_those_before_A": [3.66], "coordination": 6.0, "bond_A": 2.366, "bader_charge_e": 2.12}, {"what": "O vacancy", "depth_under_the_top_layer_A": 6.2, "distances_to_those_before_A": [1.65, 2.19]}]}}, "r²SCAN+rVV10_structure_with_the_dopants_in_the_top_layer": {"cell_A": [[6.76, 0.0, 0.0], [3.255, 6.566, 0.0], [0.0, 0.0, 35.4]], "fractional_positions": {"O": "0.7715 0.4783 0.8022; 0.5411 0.8112 0.7621; 0.2928 0.4875 0.7515; 0.8184 0.9643 0.7472; 0.0834 0.1892 0.7444; 0.7927 0.5279 0.7100; 0.4808 0.1776 0.6984; 0.0366 0.6947 0.6910; 0.4069 0.8381 0.6829; 0.8046 0.2345 0.6656; 0.1483 0.3491 0.6517; 0.7086 0.8845 0.6458; 0.3930 0.5246 0.6358; 0.1129 0.9011 0.6217; 0.7950 0.5479 0.6100; 0.3562 0.0723 0.6034; 0.7140 0.1946 0.5938; 0.0985 0.5930 0.5740; 0.4531 0.7216 0.5633; 0.0132 0.2443 0.5571; 0.6963 0.8920 0.5450; 0.4185 0.2661 0.5326; 0.0999 0.9144 0.5201; 0.6601 0.4377 0.5145; 0.0154 0.5623 0.5036; 0.4015 0.9630 0.4847; 0.7565 0.0884 0.4739; 0.3172 0.6098 0.4683; 0.9998 0.2577 0.4555; 0.7227 0.6331 0.4433; 0.4049 0.2810 0.4301; 0.9647 0.8038 0.4251; 0.3221 0.9253 0.4148; 0.7027 0.3354 0.3947; 0.0602 0.4566 0.3844; 0.6204 0.9773 0.3790; 0.3045 0.6239 0.3646; 0.0272 0.0008 0.3557; 0.7074 0.6498 0.3405; 0.2658 0.1732 0.3355; 0.6363 0.2784 0.3243; 0.0022 0.7072 0.3058; 0.3631 0.8311 0.2965; 0.9219 0.3526 0.2888; 0.6008 0.9912 0.2706; 0.3295 0.3743 0.2683; 0.0206 0.0088 0.2527; 0.5604 0.5496 0.2484; 0.9463 0.6578 0.2323; 0.2374 0.1912 0.2133; 0.6315 0.1733 0.2046", "H": "0.9284 0.4341 0.7998; 0.6991 0.6154 0.7901; 0.5480 0.9183 0.7769; 0.7793 0.3694 0.6757; 0.0026 0.5257 0.2200; 0.4782 0.1820 0.2035; 0.7300 0.0296 0.2020; 0.1712 0.1252 0.1978", "La": "0.6830 0.3084 0.7437; 0.1950 0.8378 0.7356", "Zr": "0.1504 0.3798 0.7137; 0.6962 0.8398 0.7070; 0.5069 0.2150 0.6390; 0.0334 0.6631 0.6309; 0.4676 0.7665 0.6273; 0.0014 0.2081 0.6164; 0.8130 0.5825 0.5486; 0.3414 0.0264 0.5409; 0.7723 0.1314 0.5367; 0.2990 0.5775 0.5293; 0.1177 0.9472 0.4594; 0.6433 0.3951 0.4514; 0.0786 0.4959 0.4472; 0.6033 0.9440 0.4398; 0.4233 0.3150 0.3691; 0.9466 0.7625 0.3628; 0.3806 0.8665 0.3581; 0.9078 0.3105 0.3498; 0.7164 0.6873 0.2800; 0.2419 0.1358 0.2716; 0.6867 0.2382 0.2666; 0.2098 0.6856 0.2638"}}, "notes_on_the_results": {"doubts": ["With the host's own atoms put back, the film with the dopants in the top layer relaxes in PET-MAD to 1.12 eV over the undoped film, so its values probably include a lasting rearrangement of the host or its protons."]}, "run_times": ["a crystal's r²SCAN+rVV10 relaxation in VASP, with steps from PET-MAD (12 atoms): 274 s on 16 vCPUs (AMD EPYC).", "a search of the faces with the learned potential PET-MAD, 4 runs (72 to 84 atoms): 107 to 544 s each on 16 vCPUs (AMD EPYC, Intel Xeon).", "a film's r²SCAN+rVV10 relaxation in VASP, with steps from PET-MAD, 18 runs (72 to 84 atoms): 894 to 4,567 s each on 16 vCPUs (AMD EPYC, Intel Xeon).", "a search of the dopants' sites with the learned potential PET-MAD, 16 runs (83 atoms): 318 to 1,907 s each on 32 vCPUs (AMD EPYC, Intel Xeon).", "a search of the dopants' sites with the learned potential PET-MAD, 3 runs (83 atoms): 89 to 250 s each on 8 vCPUs (AMD EPYC).", "a film's r²SCAN+rVV10 relaxation in VASP, with steps from PET-MAD (83 atoms): 1,662 s on 32 vCPUs (AMD EPYC).", "a film's single points in VASP, in r²SCAN+rVV10, r²SCAN, PBEsol and the LDA, with Bader's charges by critic2, 4 runs (83 to 84 atoms): 1,927 to 2,918 s each on 16 vCPUs (AMD EPYC, Intel Xeon).", "a film's one-shot HSE06 single point in VASP, after one in r²SCAN+rVV10, 4 runs (83 to 84 atoms): 1,437 to 1,767 s each on 32 vCPUs (AMD EPYC).", "a crystal's single points in VASP, in r²SCAN+rVV10, r²SCAN, PBEsol and the LDA, with Bader's charges by critic2, 2 runs (5 to 12 atoms): 186 to 253 s each on 8 vCPUs (AMD EPYC).", "a crystal's one-shot HSE06 single point in VASP, after one in r²SCAN+rVV10, 3 runs (5 to 12 atoms): 155 to 276 s each on 8 vCPUs (AMD EPYC).", "a crystal's r²SCAN+rVV10 relaxation in VASP, with steps from PET-MAD (5 atoms): 461 s on 8 vCPUs (AMD EPYC).", "a crystal's single points in VASP, in r²SCAN+rVV10, r²SCAN, PBEsol and the LDA, with Bader's charges by critic2 (12 atoms): 179 s on 16 vCPUs (AMD EPYC)."]}